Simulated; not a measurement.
{"material": "amorphous Si₀.₇Al₀.₃N₁.₂₃ on GaN", "family": "amorphous insulators on GaN and silicon carbide", "design": {"channel": "GaN", "host": "Si", "guest": "Al", "share": 0.3, "nitrogen": 1}, "what": "one periodic stack of amorphous Si₀.₇Al₀.₃N₁.₂₃ and GaN(0001), with two interfaces", "formula": "Al19Ga120H18N205Si45", "method": "Quenched from the melt with the learned potential PET-MAD, and partly relaxed in r²SCAN with the channel's inner planes held. The barriers use this stack's line-up, HSE06 edges for the channel, and dielectric-dependent PBE0 edges for the vibrating glass. The channel is two mirrored halves, whose backs are capped with hydrogen and face each other across a gap.", "check_against_measurements": {"summary": "Barriers for holes were compared with 18 photoemission values from three groups, mostly of simple oxides on GaN. A change of insulator within one group's values was 0.63 eV off, against 1.03 eV for predicting no change, but among the metal oxides alone it was hardly better than predicting no change. Barriers for electrons failed the same check (1.6 eV off, no better than no change), and oxynitrides, the interface's own dipole and the other properties are unchecked.", "properties": {"barrier for holes": {"bar": "missed, with an error in a change of 0.63 eV, where 0.5 was allowed and predicting no change gives 1.03", "least_change_taken_as_resolved": "0.65 eV"}}, "failed": {"barrier for electrons": "an error in a change of 1.63 eV, against a bar of 0.50 and 1.60 for predicting no change"}}, "known_limit": "Against 12 measured cases on GaN and SiC, ten of this method's conduction edges were within about 0.8 eV, as often high as low. MgO's was about 3 eV too low, and that of an oxide of Al and Ti 1.5 eV too high. So a change in the barrier for electrons between insulators was no better than predicting none.", "caveats": ["By our own rule, a cell is partly crystallised if its cations' strongest Bragg peak is over half a perfect crystal's. Glassy ones have 0.15 to 0.4 of it, and some lie between.", "The hybrid's gaps of these glasses can miss those of real films by about 2 eV either way. Silica's is 9.9 eV against a measured 8.9 (Afanas'ev and Stesmans, 2000), and MgO's barriers on GaN are 2.3 eV for holes and 0.1 for electrons, against a measured 1.2 and 2.8 (Supardan and colleagues, 2019)."], "against_photoemission": "This very pair wasn't compared. In the check's Si₃N₄ on GaN, the barrier for holes is 0.53 eV above one group's measured value. This design may miss by another amount.", "quench_ps": 13.8, "partly_crystallised": false, "strongest_bragg_peak_of_the_cations": 0.398, "barriers_ev": {"electrons": 1.76, "holes": -0.245}, "r2scan_gap_at_one_k_point_ev": 1.147, "largest_force_left_ev_angstrom": 0.111, "structure_from_learned_potential": {"lattice_angstrom": [[9.567, 5.524, 0.0], [-9.567, 5.524, 0.0], [0.0, 0.0, 47.521]], "sites_fractional": [["Ga", 0.9984, 0.4982, 0.5903], ["Ga", 0.1717, 0.8312, 0.5996], ["Ga", 0.9994, 0.9951, 0.5875], ["Ga", 0.1645, 0.3352, 0.59], ["Ga", 0.3401, 0.6653, 0.595], ["Ga", 0.3293, 0.1652, 0.5928], ["Ga", 0.5015, 0.5058, 0.5892], ["Ga", 0.6719, 0.8296, 0.5896], ["Ga", 0.5041, 0.9928, 0.5916], ["Ga", 0.6623, 0.335, 0.587], ["Ga", 0.8391, 0.6647, 0.5859], ["Ga", 0.8302, 0.1668, 0.5885], ["N", 0.1718, 0.669, 0.581], ["N", 0.3341, 0.9972, 0.5811], ["N", 0.1667, 0.1673, 0.577], ["N", 0.3307, 0.5012, 0.5772], ["N", 0.5027, 0.8283, 0.5772], ["N", 0.4921, 0.3316, 0.5766], ["N", 0.6705, 0.6663, 0.5748], ["N", 0.8327, 1.0, 0.5761], ["N", 0.6611, 0.1639, 0.5763], ["N", 0.8333, 0.4953, 0.5743], ["N", 0.0122, 0.8337, 0.5766], ["N", 0.9983, 0.3323, 0.5757], ["Ga", 0.1683, 0.6686, 0.5379], ["Ga", 0.3322, 0.9989, 0.5378], ["Ga", 0.1675, 0.1675, 0.5359], ["Ga", 0.3326, 0.501, 0.5361], ["Ga", 0.4998, 0.8321, 0.5362], ["Ga", 0.4978, 0.3327, 0.5356], ["Ga", 0.6668, 0.6668, 0.5347], ["Ga", 0.8329, 0.9997, 0.5352], ["Ga", 0.6654, 0.1656, 0.5353], ["Ga", 0.8339, 0.4992, 0.5343], ["Ga", 0.0035, 0.8338, 0.5358], ["Ga", 0.0, 0.3336, 0.5353], ["N", 0.0, 0.5, 0.5223], ["N", 0.1667, 0.8333, 0.5223], ["N", 0.0, 0.0, 0.5223], ["N", 0.1667, 0.3333, 0.5223], ["N", 0.3333, 0.6667, 0.5223], ["N", 0.3333, 0.1667, 0.5223], ["N", 0.5, 0.5, 0.5223], ["N", 0.6667, 0.8333, 0.5223], ["N", 0.5, 0.0, 0.5223], ["N", 0.6667, 0.3333, 0.5223], ["N", 0.8333, 0.6667, 0.5223], ["N", 0.8333, 0.1667, 0.5223], ["Ga", 0.0, 0.5, 0.4811], ["Ga", 0.1667, 0.8333, 0.4811], ["Ga", 0.0, 0.0, 0.4811], ["Ga", 0.1667, 0.3333, 0.4811], ["Ga", 0.3333, 0.6667, 0.4811], ["Ga", 0.3333, 0.1667, 0.4811], ["Ga", 0.5, 0.5, 0.4811], ["Ga", 0.6667, 0.8333, 0.4811], ["Ga", 0.5, 0.0, 0.4811], ["Ga", 0.6667, 0.3333, 0.4811], ["Ga", 0.8333, 0.6667, 0.4811], ["Ga", 0.8333, 0.1667, 0.4811], ["N", 0.1667, 0.6667, 0.4676], ["N", 0.3333, 1.0, 0.4676], ["N", 0.1667, 0.1667, 0.4676], ["N", 0.3333, 0.5, 0.4676], ["N", 0.5, 0.8333, 0.4676], ["N", 0.5, 0.3333, 0.4676], ["N", 0.6667, 0.6667, 0.4676], ["N", 0.8333, 1.0, 0.4676], ["N", 0.6667, 0.1667, 0.4676], ["N", 0.8333, 0.5, 0.4676], ["N", 0.0, 0.8333, 0.4676], ["N", 1.0, 0.3333, 0.4676], ["Ga", 0.1667, 0.6667, 0.4265], ["Ga", 0.3333, 1.0, 0.4265], ["Ga", 0.1667, 0.1667, 0.4265], ["Ga", 0.3333, 0.5, 0.4265], ["Ga", 0.5, 0.8333, 0.4265], ["Ga", 0.5, 0.3333, 0.4265], ["Ga", 0.6667, 0.6667, 0.4265], ["Ga", 0.8333, 1.0, 0.4265], ["Ga", 0.6667, 0.1667, 0.4265], ["Ga", 0.8333, 0.5, 0.4265], ["Ga", 0.0, 0.8333, 0.4265], ["Ga", 1.0, 0.3333, 0.4265], ["N", 0.0, 0.5, 0.413], ["N", 0.1667, 0.8333, 0.413], ["N", 0.0, 0.0, 0.413], ["N", 0.1667, 0.3333, 0.413], ["N", 0.3333, 0.6667, 0.413], ["N", 0.3333, 0.1667, 0.413], ["N", 0.5, 0.5, 0.413], ["N", 0.6667, 0.8333, 0.413], ["N", 0.5, 0.0, 0.413], ["N", 0.6667, 0.3333, 0.413], ["N", 0.8333, 0.6667, 0.413], ["N", 0.8333, 0.1667, 0.413], ["Ga", 0.0, 0.5, 0.3718], ["Ga", 0.1667, 0.8333, 0.3718], ["Ga", 0.0, 0.0, 0.3718], ["Ga", 0.1667, 0.3333, 0.3718], ["Ga", 0.3333, 0.6667, 0.3718], ["Ga", 0.3333, 0.1667, 0.3718], ["Ga", 0.5, 0.5, 0.3718], ["Ga", 0.6667, 0.8333, 0.3718], ["Ga", 0.5, 0.0, 0.3718], ["Ga", 0.6667, 0.3333, 0.3718], ["Ga", 0.8333, 0.6667, 0.3718], ["Ga", 0.8333, 0.1667, 0.3718], ["N", 0.1667, 0.6667, 0.3583], ["N", 0.3333, 1.0, 0.3583], ["N", 0.1667, 0.1667, 0.3583], ["N", 0.3333, 0.5, 0.3583], ["N", 0.5, 0.8333, 0.3583], ["N", 0.5, 0.3333, 0.3583], ["N", 0.6667, 0.6667, 0.3583], ["N", 0.8333, 1.0, 0.3583], ["N", 0.6667, 0.1667, 0.3583], ["N", 0.8333, 0.5, 0.3583], ["N", 0.0, 0.8333, 0.3583], ["N", 1.0, 0.3333, 0.3583], ["H", 0.3333, 1.0, 0.3369], ["H", 0.1667, 0.1667, 0.3369], ["H", 0.3333, 0.5, 0.3369], ["H", 0.5, 0.8333, 0.3369], ["H", 0.6667, 0.6667, 0.3369], ["H", 0.6667, 0.1667, 0.3369], ["H", 0.8333, 0.5, 0.3369], ["H", 0.0, 0.8333, 0.3369], ["H", 1.0, 0.3333, 0.3369], ["Ga", 0.0055, 0.499, 0.0021], ["Ga", 0.1734, 0.8343, 0.0018], ["Ga", 0.0051, 0.0016, 0.9985], ["Ga", 0.1661, 0.3318, 0.9993], ["Ga", 0.3397, 0.668, 0.0007], ["Ga", 0.3423, 0.1671, 0.9982], ["Ga", 0.5045, 0.4992, 0.9988], ["Ga", 0.6713, 0.8347, 0.9992], ["Ga", 0.5056, 0.0002, 0.9997], ["Ga", 0.6759, 0.3369, 0.0013], ["Ga", 0.8409, 0.6682, 0.0012], ["Ga", 0.8377, 0.165, 0.9996], ["N", 0.1725, 0.6668, 0.0138], ["N", 0.339, 0.0014, 0.0137], ["N", 0.1732, 0.1668, 0.0115], ["N", 0.337, 0.4996, 0.013], ["N", 0.5046, 0.8329, 0.0138], ["N", 0.5044, 0.3337, 0.0136], ["N", 0.6706, 0.6669, 0.0123], ["N", 0.8385, 0.9986, 0.0135], ["N", 0.6712, 0.1662, 0.013], ["N", 0.8413, 0.5023, 0.0152], ["N", 0.0075, 0.8382, 0.0139], ["N", 0.0013, 0.3314, 0.0145], ["Ga", 0.1675, 0.6666, 0.0552], ["Ga", 0.3346, 0.0011, 0.0547], ["Ga", 0.1676, 0.1664, 0.0537], ["Ga", 0.3339, 0.4997, 0.0543], ["Ga", 0.5008, 0.8335, 0.0547], ["Ga", 0.5001, 0.3332, 0.0544], ["Ga", 0.6666, 0.6666, 0.0541], ["Ga", 0.8342, 0.9998, 0.0544], ["Ga", 0.6675, 0.1664, 0.0544], ["Ga", 0.8341, 0.5002, 0.0555], ["Ga", 0.0009, 0.8346, 0.0548], ["Ga", 0.9999, 0.3326, 0.0551], ["N", 0.0, 0.5, 0.0681], ["N", 0.1667, 0.8333, 0.0681], ["N", 0.0, 0.0, 0.0681], ["N", 0.1667, 0.3333, 0.0681], ["N", 0.3333, 0.6667, 0.0681], ["N", 0.3333, 0.1667, 0.0681], ["N", 0.5, 0.5, 0.0681], ["N", 0.6667, 0.8333, 0.0681], ["N", 0.5, 0.0, 0.0681], ["N", 0.6667, 0.3333, 0.0681], ["N", 0.8333, 0.6667, 0.0681], ["N", 0.8333, 0.1667, 0.0681], ["Ga", 0.0, 0.5, 0.1093], ["Ga", 0.1667, 0.8333, 0.1093], ["Ga", 0.0, 0.0, 0.1093], ["Ga", 0.1667, 0.3333, 0.1093], ["Ga", 0.3333, 0.6667, 0.1093], ["Ga", 0.3333, 0.1667, 0.1093], ["Ga", 0.5, 0.5, 0.1093], ["Ga", 0.6667, 0.8333, 0.1093], ["Ga", 0.5, 0.0, 0.1093], ["Ga", 0.6667, 0.3333, 0.1093], ["Ga", 0.8333, 0.6667, 0.1093], ["Ga", 0.8333, 0.1667, 0.1093], ["N", 0.1667, 0.6667, 0.1228], ["N", 0.3333, 1.0, 0.1228], ["N", 0.1667, 0.1667, 0.1228], ["N", 0.3333, 0.5, 0.1228], ["N", 0.5, 0.8333, 0.1228], ["N", 0.5, 0.3333, 0.1228], ["N", 0.6667, 0.6667, 0.1228], ["N", 0.8333, 1.0, 0.1228], ["N", 0.6667, 0.1667, 0.1228], ["N", 0.8333, 0.5, 0.1228], ["N", 0.0, 0.8333, 0.1228], ["N", 1.0, 0.3333, 0.1228], ["Ga", 0.1667, 0.6667, 0.164], ["Ga", 0.3333, 1.0, 0.164], ["Ga", 0.1667, 0.1667, 0.164], ["Ga", 0.3333, 0.5, 0.164], ["Ga", 0.5, 0.8333, 0.164], ["Ga", 0.5, 0.3333, 0.164], ["Ga", 0.6667, 0.6667, 0.164], ["Ga", 0.8333, 1.0, 0.164], ["Ga", 0.6667, 0.1667, 0.164], ["Ga", 0.8333, 0.5, 0.164], ["Ga", 0.0, 0.8333, 0.164], ["Ga", 1.0, 0.3333, 0.164], ["N", 0.0, 0.5, 0.1774], ["N", 0.1667, 0.8333, 0.1774], ["N", 0.0, 0.0, 0.1774], ["N", 0.1667, 0.3333, 0.1774], ["N", 0.3333, 0.6667, 0.1774], ["N", 0.3333, 0.1667, 0.1774], ["N", 0.5, 0.5, 0.1774], ["N", 0.6667, 0.8333, 0.1774], ["N", 0.5, 0.0, 0.1774], ["N", 0.6667, 0.3333, 0.1774], ["N", 0.8333, 0.6667, 0.1774], ["N", 0.8333, 0.1667, 0.1774], ["Ga", 0.0, 0.5, 0.2186], ["Ga", 0.1667, 0.8333, 0.2186], ["Ga", 0.0, 0.0, 0.2186], ["Ga", 0.1667, 0.3333, 0.2186], ["Ga", 0.3333, 0.6667, 0.2186], ["Ga", 0.3333, 0.1667, 0.2186], ["Ga", 0.5, 0.5, 0.2186], ["Ga", 0.6667, 0.8333, 0.2186], ["Ga", 0.5, 0.0, 0.2186], ["Ga", 0.6667, 0.3333, 0.2186], ["Ga", 0.8333, 0.6667, 0.2186], ["Ga", 0.8333, 0.1667, 0.2186], ["N", 0.1667, 0.6667, 0.2321], ["N", 0.3333, 1.0, 0.2321], ["N", 0.1667, 0.1667, 0.2321], ["N", 0.3333, 0.5, 0.2321], ["N", 0.5, 0.8333, 0.2321], ["N", 0.5, 0.3333, 0.2321], ["N", 0.6667, 0.6667, 0.2321], ["N", 0.8333, 1.0, 0.2321], ["N", 0.6667, 0.1667, 0.2321], ["N", 0.8333, 0.5, 0.2321], ["N", 0.0, 0.8333, 0.2321], ["N", 1.0, 0.3333, 0.2321], ["H", 0.3333, 1.0, 0.2535], ["H", 0.1667, 0.1667, 0.2535], ["H", 0.3333, 0.5, 0.2535], ["H", 0.5, 0.8333, 0.2535], ["H", 0.6667, 0.6667, 0.2535], ["H", 0.6667, 0.1667, 0.2535], ["H", 0.8333, 0.5, 0.2535], ["H", 0.0, 0.8333, 0.2535], ["H", 1.0, 0.3333, 0.2535], ["N", 0.8088, 0.1712, 0.6296], ["N", 0.7964, 0.0061, 0.6815], ["N", 0.4907, 0.936, 0.8577], ["Al", 0.4415, 0.8582, 0.7345], ["Si", 0.6442, 0.3497, 0.6875], ["N", 0.563, 0.3889, 0.9146], ["Si", 0.1773, 0.6655, 0.9465], ["Si", 0.7834, 0.1739, 0.7928], ["Si", 0.1835, 0.3445, 0.732], ["N", 0.8347, 0.6478, 0.7218], ["Al", 0.0387, 0.0167, 0.9136], ["N", 0.1254, 0.168, 0.6746], ["Si", 0.9982, 0.7829, 0.7316], ["N", 0.1057, 0.0181, 0.8338], ["Si", 0.5983, 0.2051, 0.7446], ["N", 0.1505, 0.8106, 0.8642], ["Al", 0.9669, 0.4736, 0.8922], ["N", 0.3339, 0.2562, 0.8062], ["Si", 0.8318, 0.0011, 0.9471], ["N", 0.8861, 0.6713, 0.9627], ["N", 0.486, 0.5314, 0.8269], ["N", 0.2308, 0.2197, 0.7465], ["Si", 0.1089, 0.4208, 0.7881], ["Si", 0.5338, 0.6679, 0.6447], ["N", 0.3399, 0.6732, 0.9574], ["Si", 0.7054, 0.5051, 0.7374], ["N", 0.3063, 0.7943, 0.7614], ["N", 0.952, 0.461, 0.6293], ["Si", 0.738, 0.5542, 0.9011], ["N", 0.6698, 0.8101, 0.8529], ["N", 0.5221, 0.8513, 0.9086], ["N", 0.0187, 0.1956, 0.7227], ["N", 0.6915, 0.477, 0.8699], ["N", 0.3022, 0.0339, 0.6916], ["N", 0.6951, 0.7325, 0.7852], ["Si", 0.5525, 0.3136, 0.8818], ["N", 0.4871, 0.3655, 0.6816], ["Al", 0.7004, 0.837, 0.8917], ["N", 0.2133, 0.7868, 0.8095], ["Si", 0.0089, 0.8243, 0.9487], ["N", 0.9781, 0.3283, 0.9109], ["N", 0.3403, 0.9604, 0.9103], ["N", 0.8534, 0.6693, 0.8272], ["N", 0.0271, 0.7568, 0.766], ["N", 0.692, 0.3797, 0.9623], ["N", 0.9822, 0.9253, 0.73], ["Si", 0.7848, 0.4908, 0.8411], ["N", 0.4963, 0.8097, 0.8068], ["Al", 0.3158, 0.4823, 0.9474], ["N", 0.5621, 0.6662, 0.6814], ["N", 0.5569, 0.7934, 0.7493], ["Si", 0.331, 0.1972, 0.7715], ["Si", 0.0003, 0.3257, 0.9468], ["Al", 0.8581, 0.6829, 0.7859], ["N", 0.7006, 0.8187, 0.6317], ["Al", 0.5299, 0.5414, 0.9209], ["N", 0.5062, 0.5216, 0.6285], ["Si", 0.9528, 0.1524, 0.6894], ["N", 0.8665, 0.531, 0.9142], ["Si", 0.4912, 0.9895, 0.8922], ["Si", 0.5909, 0.6657, 0.7553], ["N", 0.7394, 0.512, 0.7719], ["Al", 0.3032, 0.1828, 0.6772], ["N", 0.0509, 0.858, 0.914], ["Si", 0.5267, 0.3333, 0.9492], ["Si", 0.9625, 0.1848, 0.893], ["N", 0.7935, 0.4948, 0.6733], ["N", 0.2309, 0.8371, 0.642], ["N", 0.6968, 0.6798, 0.908], ["Si", 0.2656, 0.0836, 0.8166], ["Si", 0.5129, 0.8469, 0.946], ["Al", 0.1743, 0.3638, 0.6712], ["Si", 0.3238, 0.5211, 0.8343], ["Si", 0.1728, 0.8249, 0.8984], ["Si", 0.3894, 0.8393, 0.6479], ["N", 0.1541, 0.433, 0.7556], ["Si", 0.8923, 0.6596, 0.688], ["N", 0.8704, 0.1642, 0.96], ["Al", 0.0331, 0.8267, 0.8399], ["N", 0.8592, 0.6634, 0.6251], ["Si", 0.2175, 0.8629, 0.6787], ["Al", 0.0907, 0.1725, 0.8478], ["Si", 0.1985, 0.8508, 0.7772], ["N", 0.9863, 0.3114, 0.676], ["N", 0.3071, 0.1979, 0.6342], ["Si", 0.8526, 0.5129, 0.9497], ["Si", 0.1252, 0.1464, 0.6386], ["N", 0.3655, 0.6653, 0.8561], ["N", 0.5216, 0.0488, 0.7282], ["Si", 0.4643, 0.0449, 0.6945], ["N", 0.4804, 0.9698, 0.9599], ["N", 0.7711, 0.0268, 0.7828], ["Si", 0.8854, 0.2839, 0.8393], ["N", 0.1198, 0.1768, 0.893], ["Al", 0.287, 0.3446, 0.8822], ["N", 0.2447, 0.023, 0.7815], ["Al", 0.3038, 0.8752, 0.8415], ["Si", 0.9603, 0.3176, 0.6409], ["Si", 0.0714, 0.0884, 0.7357], ["N", 0.2136, 0.3664, 0.8492], ["N", 0.9773, 0.9661, 0.9566], ["N", 0.9571, 0.3081, 0.8047], ["N", 0.8676, 0.7857, 0.6733], ["N", 0.4143, 0.3021, 0.8644], ["Si", 0.519, 0.8057, 0.8435], ["N", 0.1529, 0.3524, 0.9603], ["Si", 0.4727, 0.5067, 0.6992], ["Al", 0.6679, 0.68, 0.8269], ["N", 0.4763, 0.4649, 0.9585], ["Al", 0.491, 0.3631, 0.6404], ["N", 0.5925, 0.1848, 0.6761], ["N", 0.63, 0.376, 0.8212], ["N", 0.1745, 0.6652, 0.9097], ["N", 0.5588, 0.5361, 0.733], ["Al", 0.744, 0.8229, 0.6897], ["N", 0.3558, 0.5062, 0.9087], ["N", 0.6715, 0.3517, 0.7224], ["N", 0.6532, 0.3484, 0.6277], ["N", 0.902, 0.4358, 0.854], ["N", 0.5396, 0.9841, 0.633], ["N", 0.246, 0.5535, 0.8053], ["N", 0.9969, 0.9827, 0.6278], ["N", 0.9304, 0.1827, 0.8586], ["Al", 0.3425, 0.6588, 0.8943], ["N", 0.5002, 0.2571, 0.7649], ["N", 0.5766, 0.1678, 0.8802], ["N", 0.0089, 0.5, 0.9592], ["N", 0.3954, 0.6953, 0.6356], ["N", 0.1153, 0.3054, 0.6299], ["N", 0.7132, 0.2483, 0.7724], ["Al", 0.7225, 0.9919, 0.6452], ["N", 0.7151, 0.1733, 0.827], ["N", 0.8551, 0.0088, 0.9099], ["Si", 0.5579, 0.1096, 0.8436], ["Si", 0.3548, 0.9982, 0.9462], ["N", 0.2926, 0.4358, 0.7027], ["N", 0.0709, 0.7525, 0.6988], ["Si", 0.8664, 0.813, 0.6388], ["Si", 0.4621, 0.3671, 0.8297], ["N", 0.3894, 0.8643, 0.6855], ["Si", 0.3185, 0.7272, 0.794], ["Si", 0.6408, 0.8694, 0.7828], ["N", 0.3955, 0.065, 0.8317], ["N", 0.3892, 0.1633, 0.9578], ["Si", 0.6459, 0.3499, 0.7861], ["Al", 0.6419, 0.1783, 0.6401], ["N", 0.1804, 0.8344, 0.9596], ["Si", 0.821, 0.4991, 0.6376], ["N", 0.6687, 0.8678, 0.9591]]}, "structure_after_r2scan": {"lattice_angstrom": [[9.567, 5.524, 0.0], [-9.567, 5.524, 0.0], [0.0, 0.0, 47.521]], "sites_fractional": [["Ga", 0.9954, 0.4982, 0.5902], ["Ga", 0.1691, 0.8312, 0.5992], ["Ga", 0.9972, 0.9952, 0.5877], ["Ga", 0.1619, 0.3356, 0.5902], ["Ga", 0.338, 0.6661, 0.5945], ["Ga", 0.3263, 0.1657, 0.593], ["Ga", 0.4993, 0.5061, 0.5892], ["Ga", 0.669, 0.8295, 0.5896], ["Ga", 0.502, 0.9934, 0.5915], ["Ga", 0.6597, 0.335, 0.5871], ["Ga", 0.8368, 0.6648, 0.586], ["Ga", 0.8274, 0.1666, 0.5886], ["N", 0.1694, 0.6684, 0.5806], ["N", 0.3324, 0.9984, 0.5809], ["N", 0.1643, 0.1676, 0.5769], ["N", 0.3284, 0.5011, 0.5772], ["N", 0.5009, 0.8292, 0.577], ["N", 0.4899, 0.332, 0.5766], ["N", 0.6686, 0.6669, 0.5748], ["N", 0.8304, 0.0001, 0.5761], ["N", 0.6593, 0.1646, 0.5762], ["N", 0.8309, 0.4956, 0.5743], ["N", 0.0098, 0.8338, 0.5766], ["N", 0.9956, 0.3323, 0.5758], ["Ga", 0.1681, 0.6686, 0.5379], ["Ga", 0.3321, 0.9991, 0.5379], ["Ga", 0.1673, 0.1676, 0.536], ["Ga", 0.3322, 0.501, 0.5362], ["Ga", 0.4997, 0.8323, 0.5361], ["Ga", 0.4974, 0.3328, 0.5357], ["Ga", 0.6666, 0.6669, 0.5347], ["Ga", 0.8326, 0.9998, 0.5353], ["Ga", 0.6651, 0.1657, 0.5354], ["Ga", 0.8336, 0.4993, 0.5344], ["Ga", 0.0035, 0.8338, 0.5359], ["Ga", 0.9997, 0.3336, 0.5354], ["N", 0.0, 0.5, 0.5223], ["N", 0.1667, 0.8333, 0.5223], ["N", 0.0, 0.0, 0.5223], ["N", 0.1667, 0.3333, 0.5223], ["N", 0.3333, 0.6667, 0.5223], ["N", 0.3333, 0.1667, 0.5223], ["N", 0.5, 0.5, 0.5223], ["N", 0.6667, 0.8333, 0.5223], ["N", 0.5, 0.0, 0.5223], ["N", 0.6667, 0.3333, 0.5223], ["N", 0.8333, 0.6667, 0.5223], ["N", 0.8333, 0.1667, 0.5223], ["Ga", 0.0, 0.5, 0.4811], ["Ga", 0.1667, 0.8333, 0.4811], ["Ga", 0.0, 0.0, 0.4811], ["Ga", 0.1667, 0.3333, 0.4811], ["Ga", 0.3333, 0.6667, 0.4811], ["Ga", 0.3333, 0.1667, 0.4811], ["Ga", 0.5, 0.5, 0.4811], ["Ga", 0.6667, 0.8333, 0.4811], ["Ga", 0.5, 0.0, 0.4811], ["Ga", 0.6667, 0.3333, 0.4811], ["Ga", 0.8333, 0.6667, 0.4811], ["Ga", 0.8333, 0.1667, 0.4811], ["N", 0.1667, 0.6667, 0.4676], ["N", 0.3333, 1.0, 0.4676], ["N", 0.1667, 0.1667, 0.4676], ["N", 0.3333, 0.5, 0.4676], ["N", 0.5, 0.8333, 0.4676], ["N", 0.5, 0.3333, 0.4676], ["N", 0.6667, 0.6667, 0.4676], ["N", 0.8333, 1.0, 0.4676], ["N", 0.6667, 0.1667, 0.4676], ["N", 0.8333, 0.5, 0.4676], ["N", 0.0, 0.8333, 0.4676], ["N", 1.0, 0.3333, 0.4676], ["Ga", 0.1667, 0.6667, 0.4265], ["Ga", 0.3333, 1.0, 0.4265], ["Ga", 0.1667, 0.1667, 0.4265], ["Ga", 0.3333, 0.5, 0.4265], ["Ga", 0.5, 0.8333, 0.4265], ["Ga", 0.5, 0.3333, 0.4265], ["Ga", 0.6667, 0.6667, 0.4265], ["Ga", 0.8333, 1.0, 0.4265], ["Ga", 0.6667, 0.1667, 0.4265], ["Ga", 0.8333, 0.5, 0.4265], ["Ga", 0.0, 0.8333, 0.4265], ["Ga", 1.0, 0.3333, 0.4265], ["N", 0.0, 0.5, 0.413], ["N", 0.1667, 0.8333, 0.413], ["N", 0.0, 0.0, 0.413], ["N", 0.1667, 0.3333, 0.413], ["N", 0.3333, 0.6667, 0.413], ["N", 0.3333, 0.1667, 0.413], ["N", 0.5, 0.5, 0.413], ["N", 0.6667, 0.8333, 0.413], ["N", 0.5, 0.0, 0.413], ["N", 0.6667, 0.3333, 0.413], ["N", 0.8333, 0.6667, 0.413], ["N", 0.8333, 0.1667, 0.413], ["Ga", 0.0, 0.5, 0.3718], ["Ga", 0.1667, 0.8333, 0.3718], ["Ga", 0.0, 0.0, 0.3718], ["Ga", 0.1667, 0.3333, 0.3718], ["Ga", 0.3333, 0.6667, 0.3718], ["Ga", 0.3333, 0.1667, 0.3718], ["Ga", 0.5, 0.5, 0.3718], ["Ga", 0.6667, 0.8333, 0.3718], ["Ga", 0.5, 0.0, 0.3718], ["Ga", 0.6667, 0.3333, 0.3718], ["Ga", 0.8333, 0.6667, 0.3718], ["Ga", 0.8333, 0.1667, 0.3718], ["N", 0.1667, 0.6667, 0.3583], ["N", 0.3333, 1.0, 0.3583], ["N", 0.1667, 0.1667, 0.3583], ["N", 0.3333, 0.5, 0.3583], ["N", 0.5, 0.8333, 0.3583], ["N", 0.5, 0.3333, 0.3583], ["N", 0.6667, 0.6667, 0.3583], ["N", 0.8333, 1.0, 0.3583], ["N", 0.6667, 0.1667, 0.3583], ["N", 0.8333, 0.5, 0.3583], ["N", 0.0, 0.8333, 0.3583], ["N", 1.0, 0.3333, 0.3583], ["H", 0.3333, 1.0, 0.3369], ["H", 0.1667, 0.1667, 0.3369], ["H", 0.3333, 0.5, 0.3369], ["H", 0.5, 0.8333, 0.3369], ["H", 0.6667, 0.6667, 0.3369], ["H", 0.6667, 0.1667, 0.3369], ["H", 0.8333, 0.5, 0.3369], ["H", 0.0, 0.8333, 0.3369], ["H", 1.0, 0.3333, 0.3369], ["Ga", 0.0015, 0.4991, 0.0021], ["Ga", 0.1702, 0.8353, 0.0021], ["Ga", 0.0012, 0.0019, 0.9987], ["Ga", 0.1625, 0.3326, 0.9993], ["Ga", 0.3365, 0.6687, 0.0008], ["Ga", 0.3396, 0.1681, 0.9986], ["Ga", 0.5008, 0.4997, 0.999], ["Ga", 0.6678, 0.8357, 0.9994], ["Ga", 0.5023, 0.0007, 0.9999], ["Ga", 0.6724, 0.3377, 0.0013], ["Ga", 0.8376, 0.6688, 0.0015], ["Ga", 0.8349, 0.1655, 0.9998], ["N", 0.1691, 0.6672, 0.0139], ["N", 0.3363, 0.0022, 0.014], ["N", 0.1701, 0.1676, 0.0116], ["N", 0.3338, 0.5003, 0.0131], ["N", 0.5015, 0.8337, 0.0141], ["N", 0.5016, 0.3346, 0.0138], ["N", 0.6675, 0.6677, 0.0125], ["N", 0.8355, 0.9993, 0.0137], ["N", 0.6685, 0.167, 0.0131], ["N", 0.8383, 0.5028, 0.0153], ["N", 0.0046, 0.8389, 0.0142], ["N", 0.9984, 0.3323, 0.0147], ["Ga", 0.1671, 0.6666, 0.0552], ["Ga", 0.3343, 0.0011, 0.0548], ["Ga", 0.1672, 0.1665, 0.0537], ["Ga", 0.3334, 0.4997, 0.0543], ["Ga", 0.5005, 0.8336, 0.0548], ["Ga", 0.4998, 0.3334, 0.0545], ["Ga", 0.6662, 0.6667, 0.0542], ["Ga", 0.8338, 0.9998, 0.0545], ["Ga", 0.6671, 0.1666, 0.0544], ["Ga", 0.8339, 0.5002, 0.0556], ["Ga", 0.0006, 0.8347, 0.0549], ["Ga", 0.9997, 0.3328, 0.0551], ["N", 0.0, 0.5, 0.0681], ["N", 0.1667, 0.8333, 0.0681], ["N", 0.0, 0.0, 0.0681], ["N", 0.1667, 0.3333, 0.0681], ["N", 0.3333, 0.6667, 0.0681], ["N", 0.3333, 0.1667, 0.0681], ["N", 0.5, 0.5, 0.0681], ["N", 0.6667, 0.8333, 0.0681], ["N", 0.5, 0.0, 0.0681], ["N", 0.6667, 0.3333, 0.0681], ["N", 0.8333, 0.6667, 0.0681], ["N", 0.8333, 0.1667, 0.0681], ["Ga", 0.0, 0.5, 0.1093], ["Ga", 0.1667, 0.8333, 0.1093], ["Ga", 0.0, 0.0, 0.1093], ["Ga", 0.1667, 0.3333, 0.1093], ["Ga", 0.3333, 0.6667, 0.1093], ["Ga", 0.3333, 0.1667, 0.1093], ["Ga", 0.5, 0.5, 0.1093], ["Ga", 0.6667, 0.8333, 0.1093], ["Ga", 0.5, 0.0, 0.1093], ["Ga", 0.6667, 0.3333, 0.1093], ["Ga", 0.8333, 0.6667, 0.1093], ["Ga", 0.8333, 0.1667, 0.1093], ["N", 0.1667, 0.6667, 0.1228], ["N", 0.3333, 1.0, 0.1228], ["N", 0.1667, 0.1667, 0.1228], ["N", 0.3333, 0.5, 0.1228], ["N", 0.5, 0.8333, 0.1228], ["N", 0.5, 0.3333, 0.1228], ["N", 0.6667, 0.6667, 0.1228], ["N", 0.8333, 1.0, 0.1228], ["N", 0.6667, 0.1667, 0.1228], ["N", 0.8333, 0.5, 0.1228], ["N", 0.0, 0.8333, 0.1228], ["N", 1.0, 0.3333, 0.1228], ["Ga", 0.1667, 0.6667, 0.164], ["Ga", 0.3333, 1.0, 0.164], ["Ga", 0.1667, 0.1667, 0.164], ["Ga", 0.3333, 0.5, 0.164], ["Ga", 0.5, 0.8333, 0.164], ["Ga", 0.5, 0.3333, 0.164], ["Ga", 0.6667, 0.6667, 0.164], ["Ga", 0.8333, 1.0, 0.164], ["Ga", 0.6667, 0.1667, 0.164], ["Ga", 0.8333, 0.5, 0.164], ["Ga", 0.0, 0.8333, 0.164], ["Ga", 1.0, 0.3333, 0.164], ["N", 0.0, 0.5, 0.1774], ["N", 0.1667, 0.8333, 0.1774], ["N", 0.0, 0.0, 0.1774], ["N", 0.1667, 0.3333, 0.1774], ["N", 0.3333, 0.6667, 0.1774], ["N", 0.3333, 0.1667, 0.1774], ["N", 0.5, 0.5, 0.1774], ["N", 0.6667, 0.8333, 0.1774], ["N", 0.5, 0.0, 0.1774], ["N", 0.6667, 0.3333, 0.1774], ["N", 0.8333, 0.6667, 0.1774], ["N", 0.8333, 0.1667, 0.1774], ["Ga", 0.0, 0.5, 0.2186], ["Ga", 0.1667, 0.8333, 0.2186], ["Ga", 0.0, 0.0, 0.2186], ["Ga", 0.1667, 0.3333, 0.2186], ["Ga", 0.3333, 0.6667, 0.2186], ["Ga", 0.3333, 0.1667, 0.2186], ["Ga", 0.5, 0.5, 0.2186], ["Ga", 0.6667, 0.8333, 0.2186], ["Ga", 0.5, 0.0, 0.2186], ["Ga", 0.6667, 0.3333, 0.2186], ["Ga", 0.8333, 0.6667, 0.2186], ["Ga", 0.8333, 0.1667, 0.2186], ["N", 0.1667, 0.6667, 0.2321], ["N", 0.3333, 1.0, 0.2321], ["N", 0.1667, 0.1667, 0.2321], ["N", 0.3333, 0.5, 0.2321], ["N", 0.5, 0.8333, 0.2321], ["N", 0.5, 0.3333, 0.2321], ["N", 0.6667, 0.6667, 0.2321], ["N", 0.8333, 1.0, 0.2321], ["N", 0.6667, 0.1667, 0.2321], ["N", 0.8333, 0.5, 0.2321], ["N", 0.0, 0.8333, 0.2321], ["N", 1.0, 0.3333, 0.2321], ["H", 0.3333, 1.0, 0.2535], ["H", 0.1667, 0.1667, 0.2535], ["H", 0.3333, 0.5, 0.2535], ["H", 0.5, 0.8333, 0.2535], ["H", 0.6667, 0.6667, 0.2535], ["H", 0.6667, 0.1667, 0.2535], ["H", 0.8333, 0.5, 0.2535], ["H", 0.0, 0.8333, 0.2535], ["H", 1.0, 0.3333, 0.2535], ["N", 0.8027, 0.1701, 0.6295], ["N", 0.7897, 0.0046, 0.6812], ["N", 0.4811, 0.9362, 0.8589], ["Al", 0.4313, 0.863, 0.7382], ["Si", 0.6356, 0.3488, 0.6879], ["N", 0.5568, 0.3915, 0.915], ["Si", 0.1707, 0.6666, 0.9473], ["Si", 0.7681, 0.1714, 0.7934], ["Si", 0.1718, 0.3448, 0.7327], ["N", 0.8247, 0.6458, 0.7217], ["Al", 0.029, 0.0157, 0.9139], ["N", 0.1179, 0.168, 0.6747], ["Si", 0.9859, 0.7844, 0.7315], ["N", 0.0968, 0.0146, 0.8343], ["Si", 0.5842, 0.2056, 0.745], ["N", 0.1447, 0.8095, 0.8654], ["Al", 0.9538, 0.4696, 0.892], ["N", 0.3237, 0.2567, 0.8071], ["Si", 0.825, 0.0011, 0.9475], ["N", 0.8795, 0.6721, 0.9629], ["N", 0.4732, 0.532, 0.8277], ["N", 0.2152, 0.2189, 0.7475], ["Si", 0.0957, 0.4193, 0.7884], ["Si", 0.5288, 0.6682, 0.6448], ["N", 0.3339, 0.6743, 0.958], ["Si", 0.6946, 0.5049, 0.7378], ["N", 0.2912, 0.7964, 0.7637], ["N", 0.9452, 0.4596, 0.629], ["Si", 0.7299, 0.5548, 0.9015], ["N", 0.6576, 0.8091, 0.8535], ["N", 0.514, 0.8517, 0.9092], ["N", 0.007, 0.1959, 0.7229], ["N", 0.6833, 0.4773, 0.8703], ["N", 0.2929, 0.0334, 0.6912], ["N", 0.6803, 0.7307, 0.7863], ["Si", 0.544, 0.3146, 0.8822], ["N", 0.479, 0.366, 0.6817], ["Al", 0.6904, 0.8359, 0.8921], ["N", 0.1887, 0.789, 0.8115], ["Si", 0.0026, 0.8257, 0.9492], ["N", 0.9677, 0.3276, 0.9112], ["N", 0.3331, 0.9611, 0.9112], ["N", 0.8445, 0.6673, 0.8273], ["N", 0.0131, 0.7611, 0.7662], ["N", 0.6861, 0.3808, 0.9624], ["N", 0.9667, 0.9256, 0.7286], ["Si", 0.7748, 0.4901, 0.8412], ["N", 0.4787, 0.8094, 0.8082], ["Al", 0.309, 0.4837, 0.9477], ["N", 0.5559, 0.6666, 0.6815], ["N", 0.5397, 0.7899, 0.7511], ["Si", 0.3186, 0.1994, 0.7723], ["Si", 0.9925, 0.326, 0.9469], ["Al", 0.8449, 0.6827, 0.7865], ["N", 0.6958, 0.8184, 0.6312], ["Al", 0.5218, 0.5421, 0.9209], ["N", 0.5028, 0.5225, 0.6285], ["Si", 0.9442, 0.1515, 0.6895], ["N", 0.8595, 0.5324, 0.9144], ["Si", 0.484, 0.991, 0.8932], ["Si", 0.5769, 0.6639, 0.7564], ["N", 0.7298, 0.5119, 0.7722], ["Al", 0.2959, 0.1845, 0.6778], ["N", 0.0446, 0.8597, 0.9148], ["Si", 0.5204, 0.336, 0.9496], ["Si", 0.9542, 0.1842, 0.8933], ["N", 0.7861, 0.4928, 0.6734], ["N", 0.2238, 0.836, 0.6411], ["N", 0.6887, 0.6804, 0.9084], ["Si", 0.257, 0.0846, 0.8173], ["Si", 0.5058, 0.8472, 0.9464], ["Al", 0.1655, 0.3624, 0.6719], ["Si", 0.3104, 0.5203, 0.8352], ["Si", 0.1658, 0.8255, 0.8994], ["Si", 0.3827, 0.8398, 0.6475], ["N", 0.1418, 0.4348, 0.756], ["Si", 0.8844, 0.6582, 0.6881], ["N", 0.8638, 0.1645, 0.9602], ["Al", 0.0351, 0.8186, 0.8379], ["N", 0.8537, 0.6624, 0.6251], ["Si", 0.2099, 0.8622, 0.6784], ["Al", 0.0811, 0.1684, 0.8481], ["Si", 0.1824, 0.8533, 0.7781], ["N", 0.9778, 0.3095, 0.6757], ["N", 0.3013, 0.1994, 0.634], ["Si", 0.8464, 0.5143, 0.9498], ["Si", 0.1197, 0.1474, 0.6389], ["N", 0.3523, 0.6649, 0.857], ["N", 0.5084, 0.0484, 0.7286], ["Si", 0.4538, 0.0432, 0.6945], ["N", 0.4737, 0.9704, 0.9602], ["N", 0.7551, 0.0237, 0.7834], ["Si", 0.875, 0.2814, 0.8396], ["N", 0.1111, 0.1771, 0.894], ["Al", 0.2773, 0.3441, 0.8828], ["N", 0.2345, 0.026, 0.7819], ["Al", 0.2974, 0.8789, 0.8427], ["Si", 0.9543, 0.3168, 0.6408], ["Si", 0.0557, 0.0872, 0.7367], ["N", 0.2022, 0.3645, 0.85], ["N", 0.9692, 0.966, 0.9572], ["N", 0.9434, 0.3054, 0.8048], ["N", 0.8573, 0.7819, 0.6731], ["N", 0.4052, 0.3025, 0.8651], ["Si", 0.5062, 0.8043, 0.8445], ["N", 0.1456, 0.3535, 0.9604], ["Si", 0.4636, 0.5078, 0.6996], ["Al", 0.6576, 0.6792, 0.8278], ["N", 0.4688, 0.4652, 0.9589], ["Al", 0.4849, 0.3631, 0.6407], ["N", 0.583, 0.1837, 0.6762], ["N", 0.6181, 0.3775, 0.8217], ["N", 0.1689, 0.6675, 0.9109], ["N", 0.5489, 0.5371, 0.7334], ["Al", 0.7399, 0.8234, 0.6908], ["N", 0.3479, 0.5072, 0.9092], ["N", 0.6613, 0.3512, 0.7226], ["N", 0.6472, 0.3473, 0.6276], ["N", 0.8917, 0.4341, 0.8541], ["N", 0.5346, 0.9847, 0.6327], ["N", 0.2285, 0.5527, 0.8067], ["N", 0.9928, 0.9827, 0.6278], ["N", 0.9207, 0.1802, 0.859], ["Al", 0.3322, 0.6589, 0.895], ["N", 0.4871, 0.2615, 0.7647], ["N", 0.5671, 0.1683, 0.881], ["N", 0.0023, 0.5011, 0.9595], ["N", 0.3919, 0.6973, 0.635], ["N", 0.1085, 0.3046, 0.6298], ["N", 0.6949, 0.2436, 0.7733], ["Al", 0.716, 0.9903, 0.6452], ["N", 0.7044, 0.1721, 0.8279], ["N", 0.8468, 0.0081, 0.9104], ["Si", 0.5481, 0.1099, 0.8444], ["Si", 0.3479, 0.9992, 0.9467], ["N", 0.2829, 0.4347, 0.7031], ["N", 0.0624, 0.7549, 0.6988], ["Si", 0.8602, 0.8125, 0.6389], ["Si", 0.4508, 0.3683, 0.8306], ["N", 0.3794, 0.8649, 0.6844], ["Si", 0.2992, 0.7262, 0.796], ["Si", 0.6244, 0.8662, 0.7844], ["N", 0.3879, 0.0648, 0.8316], ["N", 0.3835, 0.1651, 0.9582], ["Si", 0.6321, 0.3501, 0.7865], ["Al", 0.6363, 0.1782, 0.6405], ["N", 0.1742, 0.8355, 0.9601], ["Si", 0.8145, 0.4979, 0.6377], ["N", 0.6616, 0.8686, 0.9595]]}, "definitions": "The barrier for holes is the channel's valence edge less the insulator's, and that for electrons is the insulator's conduction edge less the channel's. By our own rule, the glass's valence edge passes over one filled level for every 20 anions, which in oxides usually puts it 0.2 to 0.7 eV under the highest, and with nitrogen can put it further. Its conduction edge passes over up to as many empty levels that are spread over fewer than ten atoms.", "run_times": ["r²SCAN and HSE06 on the channel's crystal (4 atoms): 11 s on 16 vCPUs (Intel Xeon).", "melt, quench and vibrations of the glass with PET-MAD, 6 runs (134 atoms): 1,958 to 2,978 s each on 4 vCPUs (AMD EPYC, Intel Xeon).", "r²SCAN relaxation of the glass in the DFT code, 6 runs (134 atoms): 81 to 222 s each on 16 vCPUs (AMD EPYC, Intel Xeon).", "levels of the glass in the DFT code, once with HSE06 and twice with dielectric-dependent PBE0, 6 runs (134 atoms): 205 to 304 s each on 16 vCPUs (AMD EPYC).", "melt and quench of the insulator on the channel with PET-MAD, 10 runs (317 atoms): 1,089 to 10,343 s each on 16 vCPUs (AMD EPYC, Intel Xeon).", "r²SCAN relaxation of the stack in the DFT code, 10 runs (407 atoms): 292 to 1,102 s each on 16 vCPUs (AMD EPYC, Intel Xeon)."]}